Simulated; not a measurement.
{"formula": "Fe3Pd4Cu", "space_group": "P4/mmm", "property": "Bader charges", "method": {"name": "r²SCAN, with Bader's analysis of the density", "program": "our DFT code", "known_error": "In our tests on over 100 crystals, our DFT code's and VASP's mean charges of an element differed by 0.01 e in the median, and by about 0.3 e at most, in perchlorates, where our DFT code's match a calculation with all the electrons."}, "notes": ["Sites are numbered by element in the order of the structure's list, and are given only where an element's atoms differ by 0.05 e or more.", "A Bader charge is not an oxidation state: in a salt it's usually smaller, and in an alloy it also counts how the atoms share the space.", "Our own script averages the atoms' charges, and gives any maximum of the density on a bond between two like atoms of a non-metal or metalloid to those atoms.", "Electrons between the atoms, as in an electride, count as an atom's unless the density has a maximum there.", "The remaining notes are on the crystal's structure and ground state.", "r²SCAN puts the magnetic metals Cr, Fe and Co too low in energy beside many of their compounds, so one that has been made can seem unstable, most of all where that element is among its competing phases.", "r²SCAN can give a metal moments that are too large, or that the real one lacks, and can choose the wrong order."], "structure": {"cell": {"a": 2.73, "c": 14.589}, "sites": [["Fe", "1a", 0, 0, 0], ["Fe", "2g", 0, 0, 0.2535], ["Pd", "2h", 0.5, 0.5, 0.1265], ["Pd", "2h", 0.5, 0.5, 0.3772], ["Cu", "1b", 0, 0, 0.5]], "relaxed_in": "r²SCAN", "starting_structure": "a calculated one, made by putting other elements into a structure from the Materials Project or the Crystallography Open Database and relaxing it with the learned potential PET-OMat"}, "values": {"mean_charges_e": {"Fe": 0.61, "Pd": -0.51, "Cu": 0.2}, "charges_of_unlike_sites_e": {"Pd1": -0.59, "Pd2": -0.43}, "mean_basin_volumes_Å3": {"Fe": 11.0, "Pd": 16.1, "Cu": 11.2}}, "ground_state": {"method": "r²SCAN", "program": "our DFT code", "energy_above_hull_meV_per_atom": 22, "magnetic_order": "ferromagnetic"}, "run_times": {"this_property": ["Our DFT code, r²SCAN single point with Bader charges (8 atoms, 784 k-points, spin-polarised): 1.8 min on 4 vCPUs (AMD EPYC)."]}}